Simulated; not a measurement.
{"formula": "LiAlI4", "space_group": "I-4", "property": "effective masses", "method": {"name": "r²SCAN+rVV10 without spin–orbit coupling or phonons, as the bare bands' conductivity masses, averaged over each edge's carriers at 300 K", "program": "The DFT code and BoltzTraP2 26.3.1", "known_error": "In our tests against HSE06 with spin–orbit coupling, r²SCAN's mean masses were 8% off for the electrons of 12 semiconductors and 13% off for the holes of nine, which were mostly too light."}, "notes": ["A carrier's mass is the harmonic mean over directions.", "The distance to the next band is the least at one k-point, among the states within 0.1 eV of the edge.", "Spin–orbit coupling on its heavy atoms can change the masses markedly.", "Coordinates of k are in the reciprocal axes of the conventional cell.", "The remaining notes are on the crystal's structure and ground state.", "The gap of a halide in r²SCAN+rVV10 is typically 25 to 35% too narrow, by our tests.", "With spin–orbit coupling a gap in r²SCAN+rVV10 is usually too narrow, so it needn't be nearer the real one than the gap without."], "caution": "Some of these results are doubtful; see the notes after them.", "values": {"electron_mass_mₑ": 0.92, "electron_masses_by_direction_mₑ": {"in the ab plane": 0.92, "along c": 0.9}, "electron_density_of_states_mass_mₑ": 0.87, "effective_density_of_conduction_states_at_300_K_per_cm3": 2e+19, "conduction_bottom_at": "zone-boundary point k = (0, 0, 1)", "distance_to_the_next_conduction_band_eV": 0.64, "hole_mass_mₑ": 2.8, "hole_masses_by_direction_mₑ": {"in the ab plane": 3.4, "along c": 2.0}, "hole_density_of_states_mass_mₑ": 4.4, "effective_density_of_valence_states_at_300_K_per_cm3": 2.3e+20, "valence_top_at": "zone-boundary point k = (0.5, 0.5, 0)", "distance_to_the_next_valence_band_eV": 0.04}, "structure": {"cell": {"a": 6.295, "c": 11.6}, "sites": [["Li", "2a", 0, 0, 0], ["Al", "2c", 0, 0.5, 0.25], ["I", "8g", 0.226, 0.2514, 0.3734]], "relaxed_in": "r²SCAN+rVV10", "starting_structure": "a calculated one, made by putting other elements into a structure from the Materials Project or the Crystallography Open Database and relaxing it with the learned potential PET-OMat"}, "ground_state": {"method": "r²SCAN+rVV10", "program": "dft", "energy_above_hull_meV_per_atom": 6, "magnetic_order": "none"}, "notes_on_the_results": {"notes": ["With spin–orbit coupling the valence top is at Γ, so the holes' masses may differ from these.", "The remaining notes are on the crystal's structure and ground state.", "The crystal lies 6 meV per atom above another structure of this formula, one built by analogy with a form of LiGaI₄, in space group P2_1/c."]}, "run_times": {"this_property": ["r²SCAN+rVV10 single point with band energies, 2 runs (6 atoms, 36 k-points): 9 s (bands at 5 k-points) and 10 s (bands at 39 k-points) on 4 vCPUs.", "r²SCAN+rVV10 single point with band energies, 4 runs (6 atoms, 36 k-points): from 7 s (bands at 320 k-points) to 15 s (bands at 261 k-points) on 16 vCPUs, summing to 47 s.", "BoltzTraP2, band interpolation and Boltzmann transport (6 atoms, 6 bands, 541 irreducible k-points): 16 s on 4 vCPUs (Intel Xeon).", "Together these used 15 vCPU-minutes."]}}